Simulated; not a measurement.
{"formula": "C2H6TeSBr4", "space_group": "P-1", "property": "orbital make-up of the electronic states", "method": {"name": "r²SCAN+rVV10, with Löwdin's projections of the states", "program": "our DFT code", "known_error": "In our tests on 61 crystals, our DFT code and VASP agreed within 0.05 eV on a centre and 1 point on a share nine times in ten, but another choice of orbitals often changes a share by 10 to 60% of itself, and typically moves a centre by 0.1 eV, or by 0.3 for an early metal's d and 0.7 for a metal's p."}, "notes": ["Our DFT code projects the states on free atoms' orbitals, made orthogonal by Löwdin's method, and our own script averages over energy, so counts and shares are approximate.", "A shell's centre is the mean energy of the middle 80% of its filled states, over all its element's atoms, and its marks are the means around their 10% and 90% points. Its count includes its share of the bonds, so a formally empty shell has one too.", "Energies are from the valence-band top, and states are counted down to −12 eV, or −17 for C 2p, Te 5s, Te 5p, S 3p and Br 4p. A shell may have gaps between its marks, so its centre is a mean and needn't be a level. Weight in a distant band can pull a mark far out, and the centre too.", "The shares of the highest filled and the lowest empty state are means over any states that are degenerate with them. Those within 0.3 eV can differ, since a flatter band nearby can outweigh that state.", "The rest of the states lies in shells that aren't named, such as most elements' outer s, or in no orbital, as between the atoms.", "These states are calculated without spin–orbit coupling, which would split Br 4p and Te 5p.", "The remaining notes are on the crystal's structure and ground state.", "In a crystal of molecules, the gap in r²SCAN+rVV10 was typically 35 to 45% narrower than by G₀W₀ in our tests.", "With spin–orbit coupling a gap in r²SCAN+rVV10 is usually too narrow, so it needn't be nearer the real one than the gap without."], "structure": {"cell": {"a": 7.488, "b": 8.598, "c": 8.973, "alpha": 74.31, "beta": 85.74, "gamma": 67.28}, "sites": [["C", "2i", 0.0495, 0.3213, 0.3943], ["C", "2i", 0.2023, 0.3601, 0.7778], ["H", "2i", 0.0598, 0.6512, 0.5189], ["H", "2i", 0.118, 0.1811, 0.407], ["H", "2i", 0.1031, 0.3023, 0.7569], ["H", "2i", 0.1601, 0.3722, 0.403], ["H", "2i", 0.2828, 0.2836, 0.8867], ["H", "2i", 0.3018, 0.3652, 0.6832], ["Te", "2i", 0.3391, 0.7208, 0.8093], ["S", "2i", 0.0608, 0.5762, 0.7971], ["Br", "2i", 0.0247, 0.9899, 0.7883], ["Br", "2i", 0.3236, 0.6169, 0.1502], ["Br", "2i", 0.3787, 0.7608, 0.5162], ["Br", "2i", 0.4522, 0.0982, 0.1779]], "relaxed_in": "r²SCAN+rVV10", "starting_structure": "a measured one from the Crystallography Open Database"}, "values": {"filled_shells": {"C 2p": {"electrons_per_atom": 3.4, "centre_eV": null, "lower_mark_eV": null, "upper_mark_eV": -3.2}, "H 1s": {"electrons_per_atom": 0.6, "centre_eV": -5.15, "lower_mark_eV": -8.6, "upper_mark_eV": -2.9}, "Te 5s": {"electrons_per_atom": 2.0, "centre_eV": -11.11, "lower_mark_eV": -15.4, "upper_mark_eV": -2.7}, "Te 5p": {"electrons_per_atom": 2.9, "centre_eV": null, "lower_mark_eV": null, "upper_mark_eV": -3.3}, "S 3p": {"electrons_per_atom": 4.0, "centre_eV": null, "lower_mark_eV": null, "upper_mark_eV": -0.3}, "Br 4p": {"electrons_per_atom": 5.3, "centre_eV": -1.76, "lower_mark_eV": -4.3, "upper_mark_eV": -0.7}}, "shares_within_0.3_eV_of_the_valence_band_top_percent": {"Br 4p": 51, "S 3p": 32, "Te 5s": 9, "H 1s": 4, "Te 5p": 2, "C 2p": 2, "the rest": 1}, "shares_within_0.3_eV_of_the_conduction_band_bottom_percent": {"Te 5p": 51, "Br 4p": 39, "S 3p": 1, "Te 5s": 1, "the rest": 7}, "shares_of_the_highest_filled_state_percent": {"Br 4p": 59, "S 3p": 23, "Te 5s": 11, "H 1s": 3, "Te 5p": 2, "C 2p": 1, "the rest": 1}, "shares_of_the_lowest_empty_state_percent": {"Te 5p": 55, "Br 4p": 36, "S 3p": 1, "the rest": 8}}, "ground_state": {"method": "r²SCAN+rVV10", "program": "our DFT code", "energy_above_hull_meV_per_atom": 2, "magnetic_order": "none"}, "notes_on_the_results": {"notes": ["Part of C 2p lies far down, among the s bands, which pull its lower mark down to −7.4 eV, and can pull its centre too, which comes out at −5.02 eV, so neither is given as a value.", "Part of Te 5p lies far down, among the s bands, which pull its lower mark down to −11.7 eV, and can pull its centre too, which comes out at −4.86 eV, so neither is given as a value.", "Part of S 3p lies far down, among the s bands, which pull its lower mark down to −8.8 eV, and can pull its centre too, which comes out at −3.30 eV, so neither is given as a value."]}, "run_times": {"this_property": ["Our DFT code, r²SCAN+rVV10 single point with density of states (28 atoms, 48 k-points, 448-point k-mesh for the density of states): 76 s on 16 vCPUs (AMD EPYC)."]}}